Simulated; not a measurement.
{"formula": "CoS2", "space_group": "Pa-3", "property": "relaxed structure and ground state", "method": {"name": "revPBE", "program": "dft", "in_general": "The crystal is relaxed with density functional theory in a plane-wave PAW code, using revPBE, a GGA functional, with spin. DFT starts from a learned potential's guess (PET-MAD or PET-OMat) where that lies near the starting structure, and from the starting structure too where the guess goes far. A few collinear magnetic orders are tried wherever a moment survives, and the relaxation keeps the starting symmetry unless such an order lowers it. All this is at 0 K, for perfectly ordered crystals, without zero-point energy, spin–orbit coupling, a Hubbard U or long-range dispersion forces.", "caveats": ["The ground state's runs didn't search the filling of the open d or f shell, so a state of lower energy, perhaps with a gap, may have been missed."]}, "values": {"volume_Å3_per_atom": 14.23, "density_g_per_cm3": 4.79, "formation_energy_eV_per_atom": -0.246, "band_gap_eV": 0.0, "magnetic_order": "ferromagnetic", "net_spin_moment_μB_per_formula_unit": 1.0, "largest_atomic_spin_moment_μB": 0.93}, "structure": {"cell": {"a": 5.548}, "sites": [["Co", "4a", 0, 0, 0], ["S", "8c", 0.3884, 0.3884, 0.3884]], "relaxed_in": "revPBE", "starting_structure": "a measured one from the Crystallography Open Database", "before_relaxation": {"space_group": "Pa-3", "cell": {"a": 5.538}, "sites": [["Co", "4a", 0, 0, 0], ["S", "8c", 0.3899, 0.3899, 0.3899]]}}, "measured": ["Measured at an unlisted temperature: a = 5.538 Å (Nowack et al., Acta Crystallographica B, 1991; COD 9007682). The relaxed volume is 0.5% larger. In the measured cell, the relaxed fractional coordinates put every atom within 0.02 Å of its measured place."], "notes_on_the_results": {"notes": ["Relaxed CoS₂: space group Pa-3, 12 atoms in the primitive cell, 14.23 Å³ per atom, 4.79 g/cm³", "Neighbours: Co has 6 S at 2.33 Å [CoS₆ octahedron, angles 86 to 94°]. S has 1 S at 2.15 Å and 3 Co at 2.33 Å. The shortest Co–Co distance is 3.92 Å.", "Formation energy: −0.246 eV per atom, from ferromagnetic hcp Co (space group P6_3/mmc) and orthorhombic S₈ (space group Fddd).", "Magnetism: ferromagnetic, with a net moment of 1.00 μB per formula unit (μ₀M = 0.273 T). The moments within atomic spheres, whose radii are about 0.4 of each atom's shortest bond and so grow with it, are Co 0.93 μB.", "This is the lowest state found from 13 collinear starts. On the structure relaxed from parallel spins, rougher runs with fewer k-points give the states these energies in meV per Co, by the share of Co–Co pairs that are opposed: parallel, 0; 1/3 at 3.92 Å and 1/3 at 5.55 Å, +35; 1/4 at 3.92 Å and half at 5.55 Å, +36; 2/3 at 3.92 Å and none at 5.55 Å, +56. With each relaxed and with the full k-points, the best other state of short period lies 51 meV per Co higher. An order that turns over less often, as with two layers up and two down, or unevenly, as with one spin in four, lies closer to parallel spins, at +34 meV per Co with the full k-points, but isn't counted as the best other state. At least one more order whose period is longer than the shortest in its direction lies closer too, and isn't counted either. The list leaves out further states, from +58 up.", "The Co ions lie on a symmetry axis with their d level partly filled, and no run started from a Jahn–Teller distortion that alternates from ion to ion. So revPBE could have missed a gap that needs such a distortion, or an order of the orbitals or charges.", "Band gap (revPBE): none, so it is a metal. The density of states at the Fermi level, averaged over about 0.1 eV, is 0.34 per eV per atom. Its spin polarisation is 100%, in favour of the majority spin. It is a half-metal: the minority spin has a gap of 1.32 eV, with the Fermi level 1.14 eV above the gap's lower edge."]}, "run_times": {"this_calculation": ["revPBE single point, 7 runs (12 atoms): from 6 s (54 k-points, spin-polarised) to 37 s (500 k-points, spin-polarised) on 4 vCPUs (Intel Xeon), summing to 99 s.", "revPBE single point, 12 runs (spin-polarised): from 6 s (24 atoms, 5×5×5 k-mesh, light settings) to 1.8 min (24 atoms, 294 k-points) on 16 vCPUs, summing to 4.8 min.", "revPBE relaxation, 3 runs (spin-polarised): from 11 s (12 atoms, 250 k-points, 5 steps) to 1.9 min (24 atoms, 144 k-points, 6 steps) on 16 vCPUs (AMD EPYC), summing to 3.1 min.", "revPBE single point with band energies (12 atoms, 500 k-points, bands at 98 k-points, spin-polarised): 10 s on 16 vCPUs (AMD EPYC).", "revPBE single point with band energies, 2 runs (12 atoms, 500 k-points, spin-polarised): 29 s (bands at 10 k-points) and 31 s (bands at 25 k-points) on 4 vCPUs (Intel Xeon).", "Together these used 2.3 vCPU-hours."]}}